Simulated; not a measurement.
{"series": "Core levels after adsorption of the hydrides of group 16 on bare Rh(111)", "what_changes": "the element", "about": "These values are gathered from the members' own records, and the series may have further members that aren't given here. A pair of members is compared in the methods that have both. The methods disagree on it if two put it in opposite orders, each by more than any stated margin, and it's otherwise too close to tell if one is within that margin. Signs are counted likewise. A percentage is null where the mean size is within the margin. Agreement between methods doesn't show that they're right.", "quantities": [{"quantity": "shift of the named atom's line from the free molecule's, in eV", "methods_and_checks": ["Plane-wave PAW DFT in VASP 6.6.1, as the difference of total energies with and without a core hole, corrected on a surface for the hole's periodic images. Each functional takes the same structure, which r²SCAN+rVV10 in our DFT code relaxed, mostly from a learned potential's proposal. Each element's binding energies are tied to one measured line, so the functionals' agreement on their size shows little, and it's their changes between members that test them. The runs have a frozen core, and on our test molecules r²SCAN's 2p shifts of Al, Si, P and S were on average 6 to 7% larger than all-electron PySCF's, by up to 0.6 eV, and some metals' were off by as large a share or more. A small shift whose initial- and final-state parts nearly cancel can be off by a larger one. A member with unlike atoms of an element gives the sort that its note names. Unless the quantity names an element, that atom can be of another element from one member to the next, as the one that binds comes first. Outside metals each face has its own zero, its vacuum level, so a change of binding energy between faces includes that of their potentials, and spectra wouldn't show it as it stands. Members can differ in their site and coverage, and their own records have the known errors."], "members": [{"member": "H2O", "note": "1s of O in H2O, bonded to 2 H, and to Rh of the surface; counted from free H2O's O bonded to 2 H", "r²SCAN": -1.61, "RPBE": -1.86, "PBEsol": -1.61}, {"member": "H2S", "note": "2p3/2 of S in H2S, bonded to 2 H, and to 2 Rh of the surface; counted from free H2S's S bonded to 2 H", "r²SCAN": -0.84, "RPBE": -1.08, "PBEsol": -0.78}, {"member": "H2Se", "note": "3d5/2 of Se in H2Se, bonded to 2 H, and to Rh of the surface; counted from free H2Se's Se bonded to 2 H; its sort is unchecked against measurements", "r²SCAN": -1.2, "RPBE": -1.39, "PBEsol": -1.16}], "agreement": {"margin": 0.1, "all methods": {"on_each_member's_sign": {"agree": 3, "disagree": 0}, "on_each_pair's_order": {"agree": 3, "disagree": 0}}, "RPBE against r²SCAN": {"on_each_member's_sign": {"agree": 3, "disagree": 0}, "on_each_pair's_order": {"agree": 3, "disagree": 0}, "mean_difference": -0.227, "mean_absolute_difference_as_percent_of_the_mean_size": 18.6, "mean_absolute_difference_in_changes_between_members_as_percent_of_their_mean_size": 7.8}, "PBEsol against r²SCAN": {"on_each_member's_sign": {"agree": 3, "disagree": 0}, "on_each_pair's_order": {"agree": 3, "disagree": 0}, "mean_difference": 0.0333, "mean_absolute_difference_as_percent_of_the_mean_size": 2.7, "mean_absolute_difference_in_changes_between_members_as_percent_of_their_mean_size": 7.8}}}, {"quantity": "shift from the substrate's own line, of a surface atom that the species has changed, in eV", "methods_and_checks": ["Plane-wave PAW DFT in VASP 6.6.1, as the difference of total energies with and without a core hole, corrected on a surface for the hole's periodic images. Each functional takes the same structure, which r²SCAN+rVV10 in our DFT code relaxed, mostly from a learned potential's proposal. Each element's binding energies are tied to one measured line, so the functionals' agreement on their size shows little, and it's their changes between members that test them. The runs have a frozen core, and on our test molecules r²SCAN's 2p shifts of Al, Si, P and S were on average 6 to 7% larger than all-electron PySCF's, by up to 0.6 eV, and some metals' were off by as large a share or more. A small shift whose initial- and final-state parts nearly cancel can be off by a larger one. A member with unlike atoms of an element gives the sort that its note names. Unless the quantity names an element, that atom can be of another element from one member to the next, as the one that binds comes first. Outside metals each face has its own zero, its vacuum level, so a change of binding energy between faces includes that of their potentials, and spectra wouldn't show it as it stands. Members can differ in their site and coverage, and their own records have the known errors."], "members": [{"member": "H2O", "note": "3d5/2 of surface Rh bonded to 9 Rh, and to O of the species", "r²SCAN": -0.2, "RPBE": -0.24, "PBEsol": -0.22}, {"member": "H2S", "note": "3d5/2 of surface Rh bonded to 9 Rh, and to S of the species", "r²SCAN": -0.15, "RPBE": -0.17, "PBEsol": -0.18}, {"member": "H2Se", "note": "3d5/2 of surface Rh bonded to 9 Rh, and to Se of the species; its sort is unchecked against measurements", "r²SCAN": -0.1, "RPBE": -0.13, "PBEsol": -0.14}], "agreement": {"margin": 0.1, "all methods": {"on_each_member's_sign": {"agree": 2, "disagree": 0, "too_close_to_tell": 1}, "on_each_pair's_order": {"agree": 0, "disagree": 0, "too_close_to_tell": 3}}, "RPBE against r²SCAN": {"on_each_member's_sign": {"agree": 2, "disagree": 0, "too_close_to_tell": 1}, "on_each_pair's_order": {"agree": 0, "disagree": 0, "too_close_to_tell": 3}, "mean_difference": -0.03, "mean_absolute_difference_as_percent_of_the_mean_size": 20.0, "mean_absolute_difference_in_changes_between_members_as_percent_of_their_mean_size": null}, "PBEsol against r²SCAN": {"on_each_member's_sign": {"agree": 2, "disagree": 0, "too_close_to_tell": 1}, "on_each_pair's_order": {"agree": 0, "disagree": 0, "too_close_to_tell": 3}, "mean_difference": -0.03, "mean_absolute_difference_as_percent_of_the_mean_size": 20.0, "mean_absolute_difference_in_changes_between_members_as_percent_of_their_mean_size": null}}}]}